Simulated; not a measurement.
{"formula": "CdZnSe2", "space_group": "P-4m2", "property": "point defect", "of": {"defect": "Se on Cd's site"}, "method": {"name": "HSE06 supercell at one k-point, with the atoms held where r²SCAN+rVV10 left them after a search in PBEsol, and corrected for its size", "program": "VASP 6.6.1, with our DFT code for the band gap and the permittivities, and pydefect 0.10.1 for the correction", "known_error": "This sort of defect wasn't checked systematically, but donors' levels deeper than 0.1 eV were 0.3 eV from measured ones on average, and anion vacancies' 0.5 eV."}, "notes": ["Charges from +4 to −2 were calculated, in a supercell of 48 atoms whose images lie 11.0 Å apart. There, at one mean-value k-point, away from Γ, VASP relaxed 25 defect structures with PBEsol, and then, with r²SCAN+rVV10, the best at each charge that the defect held. A relaxation stops, often at its first step in the second functional, once it is predicted to gain under 4 meV more in the first or 8 meV in the second, and that gain is counted. One that runs out of steps may have up to 50 meV left. The size correction (after Kumagai and Oba) uses a static permittivity of 9.6 to 9.8 by axis.", "The remaining notes are on the crystal's structure and ground state.", "The gap in r²SCAN+rVV10 is typically 20 to 30% too narrow, by our tests."], "caution": "Some of these results are doubtful; see the notes after them.", "structure": {"cell": {"a": 4.125, "c": 5.939}, "sites": [["Cd", "1a", 0, 0, 0], ["Zn", "1c", 0.5, 0.5, 0.5], ["Se", "2g", 0, 0.5, 0.2739]], "relaxed_in": "r²SCAN+rVV10", "starting_structure": "a calculated one from the Materials Project"}, "values": {"host_band_gap_eV": 1.84, "stable_charges": [2, 1, 0, -2], "further_charges_may_be_stable": true, "transition_levels": [{"charges": "+2/+1", "above_valence_band_eV": 0.1, "below_conduction_band_eV": 1.74}, {"charges": "+1/0", "above_valence_band_eV": 0.44, "below_conduction_band_eV": 1.4}, {"charges": "0/-2", "above_valence_band_eV": 1.77, "below_conduction_band_eV": 0.07}]}, "ground_state": {"method": "r²SCAN+rVV10", "program": "our DFT code", "energy_above_hull_meV_per_atom": 14, "magnetic_order": "none"}, "notes_on_the_results": {"notes": ["VASP then ran HSE06 on five of the defect's structures and on the perfect cell, with the atoms held. Those are the states that were stable in r²SCAN or might become so, and the hybrid hasn't tested any other charge. The valence-band top is the perfect cell's highest level, moved by r²SCAN's step from its k-point to the true top, and the gap of 1.8 eV is HSE06's by our DFT code.", "As the Fermi level rises through the gap, the defect's charge goes from +2 to +1, then 0, then −2. (+2/+1) lies 0.10 eV above the valence-band top and 1.74 eV below the conduction-band bottom. (+1/0) lies 0.44 eV above the valence-band top and 1.40 eV below the conduction-band bottom. (0/−2) lies 1.77 eV above the valence-band top and 0.07 eV below the conduction-band bottom. It takes more than one electron at once, but there the charge −1 lies 0.05 eV higher, so near that a negative U isn't shown.", "Counting from the valence-band top, the study from r²SCAN+rVV10's energies, in the same gap, has (+2/+1) at 0.09 eV; (+1/0) at 0.46 eV; (0/−2) at 1.65 eV.", "At a charge of +2, it has 4 Se at 2.55 to 2.65 Å, where Cd had 4 Se at 2.63 Å. At a charge of +1, with one unpaired electron and 76% of the atoms' spin on two Se, it has 3 Se at 2.49 to 2.73 Å, where Cd had 4 Se at 2.63 Å (of which 1 Se is now 3.07 Å away), and lies 0.5 Å off the site. At a charge of 0, it has 3 Se at 2.50 to 2.71 Å, where Cd had 4 Se at 2.63 Å (of which 1 Se is now 3.37 Å away), and lies 0.9 Å off the site. At a charge of −2, it has 2 Se at 2.45 to 2.86 Å and 1 Cd at 2.65 Å, where Cd had 4 Se at 2.63 Å (of which 2 Se are now 3.41 to 3.47 Å away), and lies 1.5 Å off the site, and one Se atom has moved 0.9 Å away from the defect's site.", "That near the valence-band top, and at so high a charge, (+2/+1) may not lie in the gap at all, given the error of the correction for the cell's size. That near the conduction-band bottom, and at so high a charge, (0/−2) may not lie in the gap at all, given the error of the correction for the cell's size.", "Places off the site weren't searched at a charge of +4, and so small an ion may lie lower at one. Only the nearest neighbours are listed, so longer bonds may be left out.", "The remaining notes are on the crystal's structure and ground state.", "Another structure of this formula, one built by analogy in space group I-42d, lies 10 meV per atom below the crystal."]}, "run_times": {"this_property": ["Our DFT code, r²SCAN single point, 2 runs (4 atoms): 8 s (96 k-points) and 8 s (392 k-points) on 4 vCPUs (AMD EPYC).", "Our DFT code, r²SCAN single point with band energies, 3 runs (4 atoms): from 6 s (96 k-points, bands at 3 k-points) to 13 s (245 k-points, bands at 4 k-points) on 4 vCPUs, summing to 28 s.", "Our DFT code, HSE06 single point (4 atoms, 245 k-points): 20 s on 16 vCPUs (AMD EPYC).", "Our DFT code, r²SCAN DFPT Γ-point phonons, permittivity and Born charges with their ground state (4 atoms, 216 k-points, 1,000-point k-mesh for the density and further k-points of its own for the field's response): 3.3 min on 4 vCPUs (Intel Xeon).", "pydefect, finite-size charge corrections, 27 runs: 2 to 3 s each on 4 vCPUs (AMD EPYC), summing to 69 s.", "Its runs, timed or not, include those on the perfect crystal, and the semilocal search for the defect's structures."]}}